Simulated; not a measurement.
{"formula": "CoSi4", "space_group": "I4/mmm", "property": "Bader charges", "method": {"name": "r²SCAN, with Bader's analysis of the density", "program": "our DFT code", "known_error": "In our tests on over 100 crystals, our DFT code's and VASP's mean charges of an element differed by 0.01 e in the median, and by about 0.3 e at most, in perchlorates, where our DFT code's match a calculation with all the electrons."}, "notes": ["A Bader charge is not an oxidation state: in a salt it's usually smaller, and in an alloy it also counts how the atoms share the space.", "Our own script averages the atoms' charges, and gives any maximum of the density on a bond between two like atoms of a non-metal or metalloid to those atoms.", "Electrons between the atoms, as in an electride, count as an atom's unless the density has a maximum there.", "The remaining notes are on the crystal's structure and ground state.", "r²SCAN puts the magnetic metals Cr, Fe and Co too low in energy beside many of their compounds, so one that has been made can seem unstable, most of all where that element is among its competing phases."], "values": {"mean_charges_e": {"Co": -0.93, "Si": 0.23}, "mean_basin_volumes_Å3": {"Co": 12.5, "Si": 14.3}}, "structure": {"cell": {"a": 3.72, "c": 10.063}, "sites": [["Co", "2a", 0, 0, 0], ["Si", "8g", 0, 0.5, 0.1331]], "relaxed_in": "r²SCAN", "starting_structure": "a calculated one from the Open Quantum Materials Database"}, "ground_state": {"method": "r²SCAN", "program": "our DFT code", "energy_above_hull_meV_per_atom": 130, "magnetic_order": "none"}, "run_times": {"this_property": ["Our DFT code, r²SCAN single point with Bader charges (5 atoms, 1,600 k-points): 23 s on 4 vCPUs (AMD EPYC)."]}}